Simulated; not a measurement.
{"formula": "BaMgZn2Ge2", "space_group": "P-3m1", "property": "orbital make-up of the electronic states", "method": {"name": "r²SCAN, with Löwdin's projections of the states", "program": "our DFT code", "known_error": "In our tests on 61 crystals, our DFT code and VASP agreed within 0.05 eV on a centre and 1 point on a share nine times in ten, but another choice of orbitals often changes a share by 10 to 60% of itself, and typically moves a centre by 0.1 eV, or by 0.3 for an early metal's d and 0.7 for a metal's p."}, "notes": ["Our DFT code projects the states on free atoms' orbitals, made orthogonal by Löwdin's method, and our own script averages over energy, so counts and shares are approximate.", "A shell's centre is the mean energy of the middle 80% of its filled states, over all its element's atoms, and its marks are the means around their 10% and 90% points. Its count includes its share of the bonds, so a formally empty shell has one too.", "In our tests against measurement (in arXiv:1505.05245 and arXiv:2007.11150), r²SCAN put the d states of Zn and Cd 1.6 to 3.2 eV too high.", "Energies are from the Fermi level, and states are counted down to −17 eV. A shell may have gaps between its marks, so its centre is a mean and needn't be a level. Weight in a distant band can pull a mark far out, and the centre too.", "Densities of states are of both spins, and are converged to about 5%, except beside narrow peaks and in dips. Those at the Fermi level are averaged over about 0.1 eV, so beside a steep edge they take in its tail.", "The rest of the states lies in shells that aren't named, such as most elements' outer s, or in no orbital, as between the atoms. Most metals' empty p shells aren't projected on, so their neighbours' counts and shares take in part of that weight.", "The empty d shell of Ba is projected on for the shares, and not for the counts.", "The d shell of Ba is wide enough to take in part of the neighbours' states, so its weight at the Fermi level can be too high.", "These states are calculated without spin–orbit coupling, which would split Ba 5p."], "values": {"filled_shells": {"Ba 5p": {"electrons_per_atom": 6.0, "centre_eV": -13.89, "lower_mark_eV": -14.1, "upper_mark_eV": -13.2}, "Zn 3d": {"electrons_per_atom": 10.0, "centre_eV": -7.9, "lower_mark_eV": -8.1, "upper_mark_eV": -7.6}, "Ge 4s": {"electrons_per_atom": 1.7, "centre_eV": -8.64, "lower_mark_eV": -10.2, "upper_mark_eV": -4.3}, "Ge 4p": {"electrons_per_atom": 4.2, "centre_eV": -2.66, "lower_mark_eV": -6.1, "upper_mark_eV": -0.8}}, "states_at_the_fermi_level_per_eV_per_atom": 0.16, "mean_states_per_eV_per_atom_in_ranges_from_the_fermi_level": {"−1.5 to 0 eV": 0.35, "−0.3 to 0 eV": 0.12, "0 to 0.3 eV": 0.17, "0 to 1.5 eV": 0.33}, "shares_at_the_fermi_level_percent": {"Ge 4p": 45, "Ba 5d": 22, "Ge 4s": 4, "Zn 3d": 2, "the rest": 26}, "states_at_the_fermi_level_per_eV_per_atom_of_its_element": {"Ba 5d": 0.21, "Zn 3d": 0.009, "Ge 4s": 0.02, "Ge 4p": 0.21}}, "structure": {"cell": {"a": 4.329, "c": 8.116}, "sites": [["Ba", "1a", 0, 0, 0], ["Mg", "1b", 0, 0, 0.5], ["Zn", "2d", "1/3", "2/3", 0.3294], ["Ge", "2d", "1/3", "2/3", 0.721]], "relaxed_in": "r²SCAN", "starting_structure": "a calculated one from the Alexandria database"}, "ground_state": {"method": "r²SCAN", "program": "our DFT code", "energy_above_hull_meV_per_atom": 49, "magnetic_order": "none"}, "notes_on_the_results": {"notes": ["Within 1.5 eV of the Fermi level the density of states, per eV and atom and averaged over about 0.1 eV, is highest (0.72) at the upper end of that range. Within 1.5 eV of the Fermi level it is lowest (0.12) at −0.15 eV."]}, "run_times": {"this_property": ["Our DFT code, r²SCAN single point with density of states, 2 runs (6 atoms, 500 k-points, 2,592-point k-mesh for the density of states): 12 s each on 16 vCPUs (AMD EPYC).", "Of these, the runs added for the analysis of the shells (methods run: r²SCAN) used 3.2 vCPU-minutes.", "Of these, the runs added for the analysis of the Fermi level (methods run: r²SCAN) used 3.2 vCPU-minutes.", "A calculation may also rest on runs that weren't added for it."]}}